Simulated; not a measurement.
{"formula": "Mn2AuN", "space_group": "P6_3/mmc", "property": "relaxed structure and formation energy", "method": {"name": "r²SCAN", "program": "dft", "known_error": "On magnetic metals in our tests, it missed measured formation enthalpies by 0.08 eV per atom and volumes by 2% on average. Its competing phases and elements may have used any of our builds. Put on one zero, their energies agreed within 0.13 meV per atom in nine of ten, but about one magnetic run in fifty ended in another state."}, "notes": ["A learned potential took the relaxation's first steps, and DFT finished it. No distortion of lower symmetry was looked for, except any that an order of spins or orbitals brings, so the crystal may be unstable against one.", "The values with spin–orbit coupling rest on a further run, with no atom moved and the spins started along c. All the others leave it out.", "The hull is built from a list of measured and predicted phases of these elements, in the same method. Most of those were relaxed by a learned potential and then loosely by DFT, which in a few left the potential's cell as it was.", "In our tests the cohesive energies of 22 transition metals missed by 0.4 eV per atom on average, and a compound carries its elements' errors in proportion.", "The states at the Fermi level are averaged over about 0.1 eV.", "The formation energy is relative to antiferromagnetic δ-Mn (lower in r²SCAN than its usual form), fcc Au and N₂ molecules.", "Our list of phases has no other structure of this formula, so none was compared.", "r²SCAN can give a metal moments that are too large, or that the real one lacks, and can choose the wrong order.", "r²SCAN's large moments on Mn made several metals' volumes over 5% too large in our tests."], "values": {"formation_energy_eV_per_atom": -0.462, "energy_above_hull_meV_per_atom": 18, "cohesive_energy_eV_per_atom": 4.13, "band_gap_eV": 0.0, "states_at_fermi_level_per_eV_per_atom": 0.37, "unenhanced_sommerfeld_coefficient_mJ_per_K2_per_mol_of_atoms": 0.87, "density_g_per_cm3": 10.31, "volume_Å3_per_atom": 12.91, "magnetic_order": "antiferromagnetic", "kind_of_order_is_decided_in_this_method": true, "net_moment_μB_per_formula_unit": 0.0, "formation_energy_with_spin_orbit_eV_per_atom": -0.47, "band_gap_with_spin_orbit_eV": 0.0, "states_at_fermi_level_with_spin_orbit_per_eV_per_atom": 0.36, "dimensions_of_bonding": 3, "is_polar": false, "nearest_neighbours_Å": {"Mn–N": 2.07, "Mn–Au": 2.8}, "neighbours": {"Mn": "3 N at 2.07 Å, 3 Au at 2.80 Å and 9 Mn (3 at 2.87 and 6 at 2.98 Å)", "Au": "6 Mn at 2.80 Å and 6 Au at 2.98 Å [anticuboctahedron]", "N": "6 Mn at 2.07 Å [NMn₆ octahedron]"}, "lowest_mixture_of_other_formulas": [{"formula": "Mn3AuN", "space_group": "Pm-3m", "share_of_atoms": 0.417, "formation_energy_eV_per_atom": -0.504, "structure_is_from": "the Materials Project"}, {"formula": "MnN", "space_group": "Fm-3m", "share_of_atoms": 0.333, "formation_energy_eV_per_atom": -0.587, "structure_is_from": "the Materials Project"}, {"formula": "MnAu2", "space_group": "I4/mmm", "share_of_atoms": 0.25, "formation_energy_eV_per_atom": -0.299, "structure_is_from": "the Materials Project"}], "energy_above_that_mixture_meV_per_atom": 18}, "structure": {"cell": {"a": 2.984, "c": 13.402}, "sites": [["Mn", "4f", "1/3", "2/3", 0.5855], ["Au", "2c", "1/3", "2/3", 0.25], ["N", "2a", 0, 0, 0]], "relaxed_in": "r²SCAN", "before_relaxation": {"source": "a calculated one from the Open Quantum Materials Database", "space_group": "P6_3/mmc", "cell": {"a": 2.897, "c": 13.094}, "sites": [["Mn", "4f", "1/3", "2/3", 0.5795], ["Au", "2c", "1/3", "2/3", 0.25], ["N", "2a", 0, 0, 0]]}}, "notes_on_the_results": {"notes": ["Through its 3 N, Mn shares edges with 3 Mn, and corners with 9 Mn (Mn–N–Mn 92 to 180°). That count leaves out Au.", "In its magnetic order, a distortion strains the crystal by up to 0.6% and shifts atoms by up to 0.07 Å, which is averaged out in the structure that is given. Before that averaging, Mn has 3 N (1 at 2.00 and 2 at 2.10 Å)."]}, "run_times": {"relaxation_and_ground_state": ["The learned potential PET-OMat, first guess at the structure, which DFT may not use (8 atoms): 12 s on 4 vCPUs (AMD EPYC).", "r²SCAN single point, 7 runs (8 atoms, spin-polarised): from 8 s (128 k-points) to 30 s (1,156 k-points) on 4 vCPUs (Intel Xeon), summing to 1.9 min.", "r²SCAN single point, 7 runs (16 atoms, spin-polarised): from 13 s (216 k-points, light settings) to 67 s (600 k-points) on 16 vCPUs, summing to 2.8 min.", "r²SCAN relaxation, 6 runs (spin-polarised): from 13 s (8 atoms, 507 k-points, 11 steps) to 59 s (16 atoms, 600 k-points, 8 steps) on 16 vCPUs, summing to 3.2 min.", "r²SCAN single point with band energies (16 atoms, 600 k-points, bands at 208 k-points, spin-polarised): 2.0 min on 16 vCPUs (Intel Xeon).", "r²SCAN single point with density of states (16 atoms, 120 k-points, 960-point k-mesh for the density of states, spin-polarised): 21 s on 16 vCPUs (AMD EPYC).", "r²SCAN+SOC single point with density of states (16 atoms, 120 k-points, 960-point k-mesh for the density of states): 47 s on 16 vCPUs (AMD EPYC).", "Together these used 2.6 vCPU-hours."]}}